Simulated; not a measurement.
{"formula": "BaSrZrSnO6", "space_group": "F-43m", "property": "electronic permittivity and Born charges", "method": {"name": "HSE06 perturbation theory, with the ions held, on the structure from r²SCAN", "program": "dft", "known_error": "In our tests of HSE06 on 19 crystals without moments, the electronic permittivity was typically 2% from the measured one, and at worst 35% too low."}, "notes": ["The indices and the reflectance, at normal incidence, hold well below the gap and above the vibrations, and the polarisability is by Clausius and Mossotti's relation.", "Tensors have x along a and y in the plane of a and b, and a Born tensor is that of the atom at its site's listed position, with a row for each direction of the field.", "The values leave out spin–orbit coupling.", "The remaining notes are on the crystal's structure and ground state.", "The gap in r²SCAN is typically 20 to 30% too narrow, by our tests."], "caution": "Some of these results are doubtful; see the notes after them.", "values": {"electronic_permittivity": 3.94, "refractive_index": 1.99, "principal_refractive_indices": [1.986, 1.986, 1.986], "birefringence": 0.0, "reflectance_below_the_gap": 0.109, "electronic_polarisability_Å3_per_formula_unit": 16.7, "electronic_permittivity_tensor": [[3.94, 0, 0], [0, 3.94, 0], [0, 0, 3.94]], "born_charges_e": [{"site": "Ba", "mean": 2.72}, {"site": "Sr", "mean": 2.58}, {"site": "Zr", "mean": 5.46}, {"site": "Sn", "mean": 4.67}, {"site": "O", "mean": -2.57, "tensor": [[-3.85, 0, 0], [0, -1.94, 0.11], [0, 0.11, -1.94]]}]}, "structure": {"cell": {"a": 8.27}, "sites": [["Ba", "4a", 0, 0, 0], ["Sr", "4b", 0.5, 0.5, 0.5], ["Zr", "4c", 0.25, 0.25, 0.25], ["Sn", "4d", 0.75, 0.75, 0.75], ["O", "24g", 0.5016, 0.25, 0.25]], "relaxed_in": "r²SCAN", "starting_structure": "a calculated one from the Materials Project"}, "ground_state": {"method": "r²SCAN", "program": "dft", "energy_above_hull_meV_per_atom": 20, "magnetic_order": "none"}, "notes_on_the_results": {"notes": ["The structure's stability wasn't tested in HSE06. In r²SCAN a vibration at Γ is imaginary, at 112i cm⁻¹."]}, "run_times": {"this_property": ["HSE06 single point (10 atoms, 16 k-points): 7 s on 16 vCPUs (AMD EPYC).", "HSE06 DFPT permittivity and Born charges with their ground state (10 atoms, 16 k-points, further k-points of its own for the field's response): 22 s on 16 vCPUs (AMD EPYC).", "Together these used 7.7 vCPU-minutes."]}}